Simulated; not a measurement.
{"formula": "CaZnSi2O6", "space_group": "C2/c", "property": "point defect", "of": {"defect": "Al on Si's site"}, "method": {"name": "HSE06 supercell at one k-point, with the atoms held where r²SCAN left them after a search in PBEsol, and corrected for its size", "program": "VASP 6.6.1, with our DFT code for the band gap and the permittivities, and pydefect 0.10.1 for the correction", "known_error": "Only two deep acceptors' levels were checked, which were 0.06 and 0.13 eV deeper than measured; it binds localised holes less deeply than our study in r²SCAN, by up to 2 eV in the widest gaps."}, "notes": ["Charges from +3 to −1 were calculated, in a supercell of 80 atoms whose images lie 9.8 Å apart. There, at one mean-value k-point, away from Γ, VASP relaxed 17 defect structures with PBEsol, and then, with r²SCAN, the best at each charge that the defect held. A relaxation stops, often at its first step in the second functional, once it is predicted to gain under 4 meV more in the first or 8 meV in the second, and that gain is counted. One that runs out of steps may have up to 50 meV left. The size correction (after Kumagai and Oba) uses a static permittivity of 8.1 to 10.8 by axis.", "This Al has no valence electron left to give once the defect's charge is −1, so at +1 the further holes are on the host's atoms. Only the nearest neighbours are listed, so longer bonds may be left out.", "The remaining notes are on the crystal's structure and ground state.", "The gap in r²SCAN is typically 20 to 30% too narrow, by our tests."], "caution": "Some of these results are doubtful; see the notes after them.", "structure": {"cell": {"a": 9.815, "b": 8.95, "c": 5.256, "beta": 105.93}, "sites": [["Ca", "4e", 0, 0.2009, 0.25], ["Zn", "4e", 0, 0.5943, 0.25], ["Si", "8f", 0.2136, 0.0927, 0.7699], ["O", "8f", 0.1164, 0.4111, 0.1439], ["O", "8f", 0.1396, 0.2492, 0.6775], ["O", "8f", 0.1499, 0.0186, 0.005]], "relaxed_in": "r²SCAN", "starting_structure": "a measured one from the Crystallography Open Database"}, "values": {"host_band_gap_eV": 6.17, "stable_charges": null, "transition_levels": [{"charges": "+2/+1", "above_valence_band_eV": null, "below_conduction_band_eV": null}, {"charges": "+1/0", "above_valence_band_eV": null, "below_conduction_band_eV": null}, {"charges": "0/-1", "above_valence_band_eV": 1.13, "below_conduction_band_eV": 5.04}]}, "ground_state": {"method": "r²SCAN", "program": "our DFT code", "energy_above_hull_meV_per_atom": 10, "magnetic_order": "none"}, "notes_on_the_results": {"notes": ["VASP then ran HSE06 on five of the defect's structures and on the perfect cell, with the atoms held. Those are the states that were stable in r²SCAN or might become so, and the hybrid hasn't tested any other charge. The valence-band top is the perfect cell's highest level, moved by r²SCAN's step from its k-point to the true top, and the gap of 6.2 eV is HSE06's by our DFT code.", "The study in r²SCAN has these doubts. The closed shell at a charge of +1 came out unstable beside a stable open one, from whose structure it wasn't started. So a lower form or spin of it may have been missed, and its energy and levels aren't settled. By this method a hole also traps itself in the perfect crystal, by 0.58 eV, so no more than the rest of its depth binds it to the defect. The hybrid ran only on its structures, so a level beside a charge of +1 isn't settled here either.", "As the Fermi level rises through the gap, the defect's charge seems to go from +2 to +1, then 0, then −1. (+2/+1) isn't settled, and came out 0.52 eV above the valence-band top and 5.65 eV below the conduction-band bottom. (+1/0) isn't settled, and came out 0.66 eV above the valence-band top and 5.52 eV below the conduction-band bottom. (0/−1) lies 1.13 eV above the valence-band top and 5.04 eV below the conduction-band bottom.", "Counting from the valence-band top, the study from r²SCAN's energies, in the same gap, has (+2/0) unsettled at 0.34 eV; (0/−1) at 1.72 eV. That study's energy at a charge of 0 isn't plain r²SCAN's, whose self-interaction tends to spread a carrier. The trapped hole's energy is taken from its orbital, as calculated in the same structure without that carrier. Not all of that study's levels are settled.", "At a charge of −1, it has 4 O at 1.71 to 1.81 Å, where Si had 4 O at 1.59 to 1.69 Å. At a charge of 0, with one unpaired electron and 78% of the atoms' spin on one O, it has 4 O at 1.70 to 1.79 Å, where Si had 4 O at 1.59 to 1.69 Å. At a charge of +1, it has 5 O at 1.74 to 1.96 Å, where Si had 4 O at 1.59 to 1.69 Å, and lies 1.0 Å off the site, and one O atom has moved 1.5 Å off its site, and two O have formed a bond of 1.53 Å. At a charge of +2, with one unpaired electron and 59% of the atoms' spin on one O, it has 5 O at 1.73 to 2.04 Å, where Si had 4 O at 1.59 to 1.69 Å, and lies 1.2 Å off the site, and one O atom has moved 1.5 Å off its site, and two O have formed a bond of 1.43 Å.", "At a charge of +2, HSE06 leaves a force of 2.3 eV/Å, net of any in the perfect cell, on an atom, so that state might gain up to some tenths of an eV by relaxing. With self-interaction taken out, the study in r²SCAN traps a hole 1.72 eV from the valence-band top, at a charge of 0. Methods can differ by half an eV or more on such a carrier, even on one structure.", "HSE06 often makes so wide a gap too narrow, by a few tenths of an eV or, in the widest, by over 2 eV, so levels may lie further from one edge or both than is given, and one just inside the true gap may be missed."]}, "run_times": {"this_property": ["Our DFT code, r²SCAN single point (20 atoms, 45 k-points): 12 s on 4 vCPUs (AMD EPYC).", "Our DFT code, HSE06 single point with band energies (20 atoms, 30 k-points, bands at 2 k-points): 49 s on 16 vCPUs (AMD EPYC).", "Our DFT code, r²SCAN single point with band energies (20 atoms, 90 k-points, bands at 4 k-points): 29 s on 4 vCPUs (AMD EPYC).", "Our DFT code, r²SCAN DFPT Γ-point phonons, permittivity and Born charges with their ground state (20 atoms, 45 k-points, further k-points of its own for the field's response): 28 s on 16 vCPUs (AMD EPYC).", "pydefect, finite-size charge corrections, 28 runs: 2 to 4 s each on 4 vCPUs (AMD EPYC), summing to 81 s.", "Its runs, timed or not, include those on the perfect crystal, and the semilocal search for the defect's structures."]}}